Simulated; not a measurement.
{"formula": "PbInGaF6", "space_group": "P312", "property": "orbital make-up of the electronic states", "method": {"name": "r²SCAN, with Löwdin's projections of the states", "program": "our DFT code", "known_error": "In our tests on 61 crystals, our DFT code and VASP agreed within 0.05 eV on a centre and 1 point on a share nine times in ten, but another choice of orbitals often changes a share by 10 to 60% of itself, and typically moves a centre by 0.1 eV, or by 0.3 for an early metal's d and 0.7 for a metal's p."}, "notes": ["Our DFT code projects the states on free atoms' orbitals, made orthogonal by Löwdin's method, and our own script averages over energy, so counts and shares are approximate.", "A shell's centre is the mean energy of the middle 80% of its filled states, over all its element's atoms, and its marks are the means around their 10% and 90% points. Its count includes its share of the bonds, so a formally empty shell has one too.", "What a shell has below the lowest energy that is counted, as in the 2s bands of N, O and F, is left out, so its count can be short.", "Energies are from the valence-band top, and states are counted down to −12 eV, or −17 for Pb 6s, In 5s and Ga 4s. A shell may have gaps between its marks, so its centre is a mean and needn't be a level. Weight in a distant band can pull a mark far out, and the centre too.", "The shares of the highest filled and the lowest empty state are means over any states that are degenerate with them. Those within 0.3 eV can differ, since a flatter band nearby can outweigh that state.", "The rest of the states lies in shells that aren't named, such as most elements' outer s, or in no orbital, as between the atoms.", "These states are calculated without spin–orbit coupling, which would split In 5p and Pb 6p.", "The remaining notes are on the crystal's structure and ground state.", "Without spin–orbit coupling, the gap in r²SCAN of a halide of Tl or Pb is typically about 10% too narrow.", "With spin–orbit coupling a gap in r²SCAN is usually too narrow, so it needn't be nearer the real one than the gap without."], "values": {"filled_shells": {"Pb 6s": {"electrons_per_atom": 1.9, "centre_eV": -5.61, "lower_mark_eV": -7.7, "upper_mark_eV": -1.4}, "Pb 6p": {"electrons_per_atom": 0.6, "centre_eV": -4.32, "lower_mark_eV": -5.3, "upper_mark_eV": -2.7}, "In 5s": {"electrons_per_atom": 1.9, "centre_eV": -0.95, "lower_mark_eV": -4.6, "upper_mark_eV": -0.1}, "In 5p": {"electrons_per_atom": 0.4, "centre_eV": -3.97, "lower_mark_eV": -5.8, "upper_mark_eV": -2.7}, "Ga 4s": {"electrons_per_atom": 0.4, "centre_eV": -6.97, "lower_mark_eV": -7.6, "upper_mark_eV": -6.1}, "Ga 4p": {"electrons_per_atom": 0.6, "centre_eV": -5.12, "lower_mark_eV": -5.8, "upper_mark_eV": -3.1}, "F 2p": {"electrons_per_atom": 5.6, "centre_eV": -3.81, "lower_mark_eV": -5.7, "upper_mark_eV": -2.7}}, "shares_within_0.3_eV_of_the_valence_band_top_percent": {"In 5s": 68, "F 2p": 24, "Pb 6s": 2, "Pb 6p": 2, "Ga 4p": 1, "the rest": 2}, "shares_within_0.3_eV_of_the_conduction_band_bottom_percent": {"Pb 6p": 63, "In 5p": 20, "F 2p": 9, "In 5s": 1, "Ga 4p": 1, "the rest": 5}, "shares_of_the_highest_filled_state_percent": {"In 5s": 71, "F 2p": 27, "the rest": 1}, "shares_of_the_lowest_empty_state_percent": {"Pb 6p": 63, "In 5p": 20, "F 2p": 10, "Ga 4p": 1, "the rest": 5}}, "structure": {"cell": {"a": 5.991, "c": 5.311}, "sites": [["Pb", "1a", 0, 0, 0], ["In", "1d", "1/3", "2/3", 0.5], ["Ga", "1e", "2/3", "1/3", 0], ["F", "6l", 0.4, 0.0747, 0.7976]], "relaxed_in": "r²SCAN", "starting_structure": "a calculated one from the Alexandria database"}, "ground_state": {"method": "r²SCAN", "program": "our DFT code", "energy_above_hull_meV_per_atom": 93, "magnetic_order": "none"}, "run_times": {"this_property": ["Our DFT code, r²SCAN single point with density of states (9 atoms, 5×5×5 k-mesh, 11×11×11 k-mesh for the density of states): 7 s on 16 vCPUs (AMD EPYC)."]}}